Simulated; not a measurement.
{"series": "Permittivity and gap: perovskite ATiO₃ with 4 La for A and 4 Ga for Ti in 8 formula units, with its cations in a quasi-random order, stress-free", "what_changes": "A", "about": "These values are gathered from the members' own records, and the series may have further members that aren't given here. A pair of members is compared in the methods that have both. The methods disagree on it if two put it in opposite orders, each by more than any stated margin, and it's otherwise too close to tell if one is within that margin. Signs are counted likewise. A percentage is null where the mean size is within the margin. Agreement between methods doesn't show that they're right.", "quantities": [{"quantity": "1000 over the mean static permittivity", "methods_and_checks": [{"for": ["Ba"], "about": "DFT in VASP at 0 K, in small ordered cells, from structures that the learned potential PET-MAD proposed. Each functional has its own relaxations. A ferroelectric cell's permittivity is that of one frozen domain. So a dopant or strain that makes it more polar can lower it here, and yet raise it at room temperature, by bringing the Curie point nearer. No such permittivity has a check against measurements. Of the checks against measurements that bear on such cells, r²SCAN+rVV10 passed 2 and missed 3, as the members' records say. It missed the check of changes with doping and alloying. A doped cell is one arrangement in one shape of cell, either of which can decide the sign of a change."}, {"for": ["Ca"], "about": "DFT in VASP at 0 K, in small ordered cells, from structures that the learned potential PET-MAD proposed. Each functional has its own relaxations. A ferroelectric cell's permittivity is that of one frozen domain. So a dopant or strain that makes it more polar can lower it here, and yet raise it at room temperature, by bringing the Curie point nearer. No such permittivity has a check against measurements. Of the checks against measurements that bear on such cells, r²SCAN+rVV10 passed 2 and missed 3, as the members' records say. It missed the check of changes with doping and alloying. A doped cell is one arrangement in one shape of cell, either of which can decide the sign of a change. Undoped CaTiO₃'s permittivity in r²SCAN+rVV10 is about 290 to 590 along its axes, against a measured 170 at room temperature (quoted by Železný and others)."}, {"for": ["Sr"], "about": "DFT in VASP at 0 K, in small ordered cells, from structures that the learned potential PET-MAD proposed. Each functional has its own relaxations. A ferroelectric cell's permittivity is that of one frozen domain. So a dopant or strain that makes it more polar can lower it here, and yet raise it at room temperature, by bringing the Curie point nearer. No such permittivity has a check against measurements. Of the checks against measurements that bear on such cells, r²SCAN+rVV10 passed 2 and missed 3, as the members' records say. It missed the check of changes with doping and alloying. A doped cell is one arrangement in one shape of cell, either of which can decide the sign of a change. Undoped SrTiO₃ is slightly ferroelectric here in r²SCAN+rVV10 and PBEsol, but not in the LDA, so a change that undoes this can raise its permittivity. The real crystal isn't polar even when cold, because of its ions' quantum motion, which is left out here."}], "members": [{"member": "Ba", "note": "As the cell repeats, its added La and Ga atoms form an endless network of sites under 4 Å apart. By formal charges, its ions' shifts give a polarisation in µC/cm² of 5.8 in r²SCAN+rVV10, 6.5 in PBEsol and 5 in the LDA. Its own record lists a doubt.", "r²SCAN+rVV10": 13.3, "PBEsol": 13.1, "LDA": 15.9}, {"member": "Ca", "note": "As the cell repeats, its added La and Ga atoms form an endless network of sites under 4 Å apart. By formal charges, its ions' shifts give a polarisation in µC/cm² of 1 in r²SCAN+rVV10, 1.5 in PBEsol and 0.9 in the LDA. Its own record lists a doubt.", "r²SCAN+rVV10": 15.6, "PBEsol": 13.3, "LDA": 19.2}, {"member": "Sr", "note": "As the cell repeats, its added La and Ga atoms form an endless network of sites under 4 Å apart. By formal charges, its ions' shifts give a polarisation in µC/cm² of 1.8 in r²SCAN+rVV10, 2.8 in PBEsol and 1.8 in the LDA. Its own record lists a doubt.", "r²SCAN+rVV10": 17.3, "PBEsol": 15.4, "LDA": 19.3}], "agreement": {"margin": 0.4, "all methods": {"on_each_member's_sign": {"agree": 3, "disagree": 0}, "on_each_pair's_order": {"agree": 1, "disagree": 0, "too_close_to_tell": 2}}, "PBEsol against r²SCAN+rVV10": {"on_each_member's_sign": {"agree": 3, "disagree": 0}, "on_each_pair's_order": {"agree": 2, "disagree": 0, "too_close_to_tell": 1}, "mean_difference": -1.47, "mean_absolute_difference_as_percent_of_the_mean_size": 9.5, "mean_absolute_difference_in_changes_between_members_as_percent_of_their_mean_size": 52.5}, "LDA against r²SCAN+rVV10": {"on_each_member's_sign": {"agree": 3, "disagree": 0}, "on_each_pair's_order": {"agree": 2, "disagree": 0, "too_close_to_tell": 1}, "mean_difference": 2.73, "mean_absolute_difference_as_percent_of_the_mean_size": 17.7, "mean_absolute_difference_in_changes_between_members_as_percent_of_their_mean_size": 40.0}}}, {"quantity": "the permittivity between fields of ±1 MV/cm along the most polarisable axis", "methods_and_checks": ["DFT in VASP at 0 K, in small ordered cells, from structures that the learned potential PET-MAD proposed. Each functional has its own relaxations. Of the checks against measurements that bear on such cells, r²SCAN+rVV10 passed none and missed 1, as the members' records say. A doped cell is one arrangement in one shape of cell, either of which can decide the sign of a change."], "members": [{"member": "Ba", "note": "As the cell repeats, its added La and Ga atoms form an endless network of sites under 4 Å apart. Its own record lists a doubt.", "r²SCAN+rVV10": 72.1, "PBEsol": 75.4, "LDA": 60.4}, {"member": "Ca", "note": "As the cell repeats, its added La and Ga atoms form an endless network of sites under 4 Å apart. Its own record lists a doubt.", "r²SCAN+rVV10": 66.6, "PBEsol": 75.0, "LDA": 58.8}, {"member": "Sr", "note": "As the cell repeats, its added La and Ga atoms form an endless network of sites under 4 Å apart. Its own record lists a doubt.", "r²SCAN+rVV10": 57.2, "PBEsol": 63.5, "LDA": 51.5}], "agreement": {"margin": 1.8, "all methods": {"on_each_member's_sign": {"agree": 3, "disagree": 0}, "on_each_pair's_order": {"agree": 2, "disagree": 0, "too_close_to_tell": 1}}, "PBEsol against r²SCAN+rVV10": {"on_each_member's_sign": {"agree": 3, "disagree": 0}, "on_each_pair's_order": {"agree": 2, "disagree": 0, "too_close_to_tell": 1}, "mean_difference": 6.0, "mean_absolute_difference_as_percent_of_the_mean_size": 9.2, "mean_absolute_difference_in_changes_between_members_as_percent_of_their_mean_size": 34.2}, "LDA against r²SCAN+rVV10": {"on_each_member's_sign": {"agree": 3, "disagree": 0}, "on_each_pair's_order": {"agree": 2, "disagree": 0, "too_close_to_tell": 1}, "mean_difference": -8.4, "mean_absolute_difference_as_percent_of_the_mean_size": 12.9, "mean_absolute_difference_in_changes_between_members_as_percent_of_their_mean_size": 40.3}}}, {"quantity": "the gap, in eV", "methods_and_checks": ["DFT in VASP at 0 K, in small ordered cells, from structures that the learned potential PET-MAD proposed. Each functional has its own relaxations, but for the hybrids and any G₀W₀, which are on the r²SCAN+rVV10 structures. Of the checks against measurements that bear on such cells, HSE06 passed 1 and missed none, as the members' records say. A doped cell is one arrangement in one shape of cell, either of which can decide the sign of a change."], "members": [{"member": "Ba", "note": "As the cell repeats, its added La and Ga atoms form an endless network of sites under 4 Å apart. Its own record lists a doubt.", "r²SCAN+rVV10": 2.85, "PBEsol": 2.49, "LDA": 2.45, "HSE06": 4.03, "dielectric-dependent hybrid": 4.09}, {"member": "Ca", "note": "As the cell repeats, its added La and Ga atoms form an endless network of sites under 4 Å apart. Its own record lists a doubt.", "r²SCAN+rVV10": 3.04, "PBEsol": 2.69, "LDA": 2.68, "HSE06": 4.23, "dielectric-dependent hybrid": 4.36}, {"member": "Sr", "note": "As the cell repeats, its added La and Ga atoms form an endless network of sites under 4 Å apart. Its own record lists a doubt.", "r²SCAN+rVV10": 2.91, "PBEsol": 2.55, "LDA": 2.53, "HSE06": 4.1, "dielectric-dependent hybrid": 4.22}], "agreement": {"margin": 0.02, "all methods": {"on_each_member's_sign": {"agree": 3, "disagree": 0}, "on_each_pair's_order": {"agree": 3, "disagree": 0}}, "PBEsol against r²SCAN+rVV10": {"on_each_member's_sign": {"agree": 3, "disagree": 0}, "on_each_pair's_order": {"agree": 3, "disagree": 0}, "mean_difference": -0.357, "mean_absolute_difference_as_percent_of_the_mean_size": 12.2, "mean_absolute_difference_in_changes_between_members_as_percent_of_their_mean_size": 5.3}, "LDA against r²SCAN+rVV10": {"on_each_member's_sign": {"agree": 3, "disagree": 0}, "on_each_pair's_order": {"agree": 3, "disagree": 0}, "mean_difference": -0.38, "mean_absolute_difference_as_percent_of_the_mean_size": 13.0, "mean_absolute_difference_in_changes_between_members_as_percent_of_their_mean_size": 21.1}, "HSE06 against r²SCAN+rVV10": {"on_each_member's_sign": {"agree": 3, "disagree": 0}, "on_each_pair's_order": {"agree": 3, "disagree": 0}, "mean_difference": 1.19, "mean_absolute_difference_as_percent_of_the_mean_size": 40.5, "mean_absolute_difference_in_changes_between_members_as_percent_of_their_mean_size": 5.3}, "dielectric-dependent hybrid against r²SCAN+rVV10": {"on_each_member's_sign": {"agree": 3, "disagree": 0}, "on_each_pair's_order": {"agree": 3, "disagree": 0}, "mean_difference": 1.29, "mean_absolute_difference_as_percent_of_the_mean_size": 44.0, "mean_absolute_difference_in_changes_between_members_as_percent_of_their_mean_size": 42.1}}}]}